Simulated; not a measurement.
{"conductor": "Re (hcp)", "boundary": "Σ7 (21-30)[0001] symmetric tilt boundary", "disorientation_deg": 21.8, "series": ["The resistance of grain boundaries in Re (hcp): symmetric tilt about [0001]", "The resistance of grain boundaries in Re (hcp): twins by 180° about the boundary's normal", "The resistance of the Σ7 (21-30)[0001] symmetric tilt boundary in hcp conductors"], "method": "Landauer transmission at zero bias between two semi-infinite perfect crystals, from plane-wave PAW DFT in our DFT code, in r²SCAN, PBEsol, LAK (the meta-GGA of Lebeda, Aschebrock and Kümmel) and PBEsol+SOC (with spin–orbit coupling), all on one structure. The junction's potential comes from a slab of 119 atoms, with about 15 Å or more of each crystal, k-points that span 38 Å or more, a Gaussian smearing of 0.1 eV and no search for lower electronic states. Each crystal's potential comes from a bulk run of its own. The plane waves fade out smoothly around 420 eV in r²SCAN, 330 eV in PBEsol, 570 eV in LAK and 330 eV in PBEsol+SOC. The conductance per area, G, is averaged over the electrons' energies at 300 K, with the atoms at rest, and is summed over 643 inequivalent k-points in r²SCAN, which the program refined. With G₁ and G₂ the perfect crystals' ballistic conductances, the specific resistance is 1/G − (1/G₁ + 1/G₂)/2, a formula that takes the arriving electrons' directions to be randomised. 1 fΩ m² is 10⁻¹⁵ Ω m². In r²SCAN, PBEsol, LAK and PBEsol+SOC we left out the program's second self-consistent run, at 300 K and on refined k-points.", "structure_found_by": "The clean boundary is flat, ordered and at 0 K. 1,177 trials on interatomic potentials, ranked by the learned potential PET-MAD, proposed its forms. r²SCAN relaxed the best in a periodic bicrystal, whose boundaries are about 12 Å apart, and this is the lowest that ended soundly, or the simplest that ties with it. It was then set between two perfect crystals at r²SCAN's lattice, which were held at the offset of that bicrystal's grains, and r²SCAN relaxed the 24 Å between them again, in a slab with about 7 Å or more of each.", "tests": "On 15 ordered grain boundaries in 11 conductors, 25 Å of each crystal in the slab changed the resistance by at most 0.5%. Relaxing a region about 10 Å thicker around each of those boundaries changed its resistance by at most 2%. As a second code, SIESTA with TBtrans repeated 200 of our smaller ordered boundaries in PBEsol, on the same structures and by the same formula. Of those, 95 had a guest, and 183 were drawn at random. It gave no result on 2 more. Our DFT code's whole resistance differed from SIESTA's by a median 1.3%, and by at most 20%.", "lab_check": "This method missed its lab check. As a share of what measured polycrystals show for each boundary crossed, which is itself uncertain by up to twofold, the median resistance of clean coincidence boundaries was about 90% in Al, 20% in Cu and 20% in Ni. Against less certain measurements it was about 50% in Au and 80% in Mo. Aluminium's coherent twin resisted 9 times as much as in its one measurement, in each of two programs. Earlier studies by this method missed too, as real boundaries in bulk metals resisted more than the calculated ones.", "results": {"r²SCAN": {"specific_resistance_fOhm_m2": 1.07, "conductance_per_fOhm_m2": 0.5068, "perfect_crystal's_ballistic_conductance_per_fOhm_m2": 1.11, "percent_of_channels_reflected": 54.5, "program's_estimate_of_the_k_sum's_error_in_the_conductance_percent": 0.8}, "PBEsol": {"specific_resistance_fOhm_m2": 1.0, "conductance_per_fOhm_m2": 0.5338, "perfect_crystal's_ballistic_conductance_per_fOhm_m2": 1.15, "percent_of_channels_reflected": 53.6, "program's_estimate_of_the_k_sum's_error_in_the_conductance_percent": 0.8}, "LAK": {"specific_resistance_fOhm_m2": 1.28, "conductance_per_fOhm_m2": 0.4438, "perfect_crystal's_ballistic_conductance_per_fOhm_m2": 1.02, "percent_of_channels_reflected": 56.7, "program's_estimate_of_the_k_sum's_error_in_the_conductance_percent": 0.8}, "PBEsol+SOC": {"specific_resistance_fOhm_m2": 1.23, "conductance_per_fOhm_m2": 0.4385, "perfect_crystal's_ballistic_conductance_per_fOhm_m2": 0.956, "percent_of_channels_reflected": 54.1, "program's_estimate_of_the_k_sum's_error_in_the_conductance_percent": 0.9}}, "range_across_methods_as_percent_of_their_mean": 23.9, "resistivity_that_one_such_boundary_across_a_line_every_10_nm_would_add_uOhm_cm": {"r²SCAN": 10.7, "PBEsol": 10.0, "LAK": 12.8, "PBEsol+SOC": 12.3}, "copper_calculated_likewise": {"boundary": "Σ5 (210)[001] symmetric tilt boundary", "specific_resistance_fOhm_m2": {"r²SCAN": 0.142, "PBEsol": 0.14, "LAK": 0.146}, "this_boundary's_over_that": {"r²SCAN": 7.5, "PBEsol": 7.1, "LAK": 8.8}}, "the_boundary": {"about": "In r²SCAN, for the clean boundary in the periodic bicrystal. A bond joins atoms within 3.32 Å. An atom is disturbed if its neighbours lie, as a root mean square, over a tenth of the shortest bond from their places in either grain.", "lattice_constants_A": [2.758, 2.758, 4.462], "energy_J_m2": 1.596, "excess_volume_A3_per_A2": 0.17, "repeat's_area_A2": 32.6, "the_boundary's_plane_is": "a mirror", "disturbed_atoms_per_nm2": 33.8, "net_bonds_missing_per_nm2": 0.0, "shortest_distances_A": {"bicrystal": {"Re–Re": 2.49}, "bulk": {"Re–Re": 2.74}}}, "its_electrons": {"method": "r²SCAN", "percent_reflected_at_0.15_eV_below_the_Fermi_level_at_it_and_0.15_eV_above": [56, 54, 53], "least_and_most_Bader_charge_e": {"between_the_crystals": {"Re": [-0.07, 0.03]}, "in_the_lower_crystal": {"Re": 0.0}}}, "structure": {"repeat_in_the_plane_A": [[4.462, 0.0, 0.0], [0.0, 7.2977, 0.0]], "lower_crystal": {"fills_the_heights_below_A": 0.309, "vectors_A": [[4.462, 0.0, 0.0], [0.0, 7.2977, 0.0], [0.0, -2.6063, 0.9029]], "atoms_A": [["Re", 3.346, 4.17, 5.576], ["Re", 1.115, 5.734, 5.877]]}, "atoms_between_A": [["Re", 1.115, 6.774, 0.465], ["Re", 3.346, 2.6, 1.066], ["Re", 1.115, 4.165, 1.367], ["Re", 3.346, -0.004, 1.965], ["Re", 1.115, 1.562, 2.27], ["Re", 3.346, 4.686, 2.865], ["Re", 1.115, 6.251, 3.166], ["Re", 3.346, 2.072, 3.777], ["Re", 1.115, 3.636, 4.071], ["Re", 3.346, 6.776, 4.664], ["Re", 1.115, 1.032, 4.988], ["Re", 3.346, 4.152, 5.568], ["Re", 1.115, 5.723, 5.866], ["Re", 3.346, 1.544, 6.517], ["Re", 1.115, 3.103, 6.794], ["Re", 3.346, 6.289, 7.319], ["Re", 1.115, 0.534, 7.764], ["Re", 3.346, 3.601, 8.264], ["Re", 1.115, 5.194, 8.502], ["Re", 3.346, 1.05, 9.336], ["Re", 1.115, 2.57, 9.551], ["Re", 3.346, 5.795, 9.867], ["Re", 1.115, 0.101, 10.712], ["Re", 3.346, 3.237, 10.971], ["Re", 1.115, 4.751, 11.073], ["Re", 3.346, 5.725, 12.355], ["Re", 3.346, 0.93, 12.355], ["Re", 1.115, 2.302, 12.355], ["Re", 1.115, 4.751, 13.638], ["Re", 3.346, 3.237, 13.739], ["Re", 1.115, 0.101, 13.999], ["Re", 3.346, 5.795, 14.844], ["Re", 1.115, 2.57, 15.16], ["Re", 3.346, 1.05, 15.375], ["Re", 1.115, 5.194, 16.208], ["Re", 3.346, 3.601, 16.447], ["Re", 1.115, 0.534, 16.947], ["Re", 3.346, 6.289, 17.392], ["Re", 1.115, 3.103, 17.917], ["Re", 3.346, 1.544, 18.194], ["Re", 1.115, 5.723, 18.845], ["Re", 3.346, 4.152, 19.143], ["Re", 1.115, 1.032, 19.723], ["Re", 3.346, 6.776, 20.047], ["Re", 1.115, 3.636, 20.64], ["Re", 3.346, 2.072, 20.934], ["Re", 1.115, 6.251, 21.545], ["Re", 3.346, 4.686, 21.846], ["Re", 1.115, 1.562, 22.441], ["Re", 3.346, -0.004, 22.746], ["Re", 1.115, 4.165, 23.343], ["Re", 3.346, 2.6, 23.644], ["Re", 1.115, 6.774, 24.246]], "upper_crystal": {"fills_the_heights_above_A": 24.402, "vectors_A": [[-4.462, 0.0, 0.0], [0.0, -7.2977, 0.0], [0.0, 2.6063, 0.9029]], "atoms_A": [["Re", 1.115, 3.128, 17.931], ["Re", 3.346, 1.564, 18.232]]}}, "run_times": ["r²SCAN relaxation between two leads, in our DFT code (85 atoms): 16 s on one H100.", "r²SCAN transmission in our DFT code (119 atoms): 90 s on one H100.", "PBEsol transmission in our DFT code (119 atoms): 71 s on one H100.", "LAK transmission in our DFT code (119 atoms): 123 s on one H100.", "PBEsol+SOC transmission in our DFT code (119 atoms): 305 s on one H100."]}